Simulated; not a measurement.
{"formula": "Eu7H12Br2", "space_group": "P-6", "property": "electric field gradients and quadrupole couplings", "method": {"name": "r²SCAN", "program": "dft", "known_error": "In our tests on 74 crystals, none a known magnet or with a U, 83 quadrupole couplings lay typically 10% from the measured ones, but small ones can be far off, and in four salts with nearly degenerate d orbitals Fe's Mössbauer splittings were mostly 1.6 to 3 times too large."}, "notes": ["The gradients are for atoms at rest. Vzz is the tensor's principal value of largest size. A coupling is the size of eQVzz/h, for the isotope's tabulated quadrupole moment Q (Stone, IAEA, INDC(NDS)-0833, 2021). A site's number counts its element's sites in the structure's order.", "Spin–orbit coupling is left out, which can move the gradients at and beside Eu. In our tests it moved some heavy elements' by next to nothing, and Bi's in Bi₂Se₃ by over half.", "We haven't compared a gradient at Eu with measurement, so the known error doesn't cover it.", "The gradients are those of the magnetic state, whose order, uneven filling of the orbitals or slight distortion can give a site a gradient or an asymmetry that the structure's symmetry forbids. Where it makes a site's atoms differ, the largest is given. An NQR line leaves out the hyperfine field of that order, which would split it.", "Our tests had no ²H.", "The remaining notes are on the crystal's structure and ground state.", "r²SCAN can make the volume of a compound of divalent Eu 5% too small.", "r²SCAN puts europium's filled 4f states too high, so the real gap may be much wider than r²SCAN's.", "r²SCAN can choose the wrong magnetic order, or give one to a crystal that really has none."], "values": {"sites": {"Eu1": {"Vzz_1e21_V_per_m2": 6.28, "asymmetry": 0.0, "isotope": "151Eu", "quadrupole_coupling_size_MHz": 137, "highest_NQR_line_MHz": 41.1}, "Eu2": {"Vzz_1e21_V_per_m2": -3.87, "asymmetry": 0.34, "isotope": "151Eu", "quadrupole_coupling_size_MHz": 84.5, "highest_NQR_line_MHz": 24.8}, "Eu3": {"Vzz_1e21_V_per_m2": 7.56, "asymmetry": 0.19, "isotope": "151Eu", "quadrupole_coupling_size_MHz": 165, "highest_NQR_line_MHz": 49.1}, "H1": {"Vzz_1e21_V_per_m2": 0.076, "asymmetry": 0.39, "isotope": "2H", "quadrupole_coupling_size_MHz": 0.0053, "highest_NQR_line_MHz": 0.0045}, "H2": {"Vzz_1e21_V_per_m2": 0.019, "asymmetry": 0.31, "isotope": "2H", "quadrupole_coupling_size_MHz": 0.0013, "highest_NQR_line_MHz": 0.0011}, "H3": {"Vzz_1e21_V_per_m2": -0.051, "asymmetry": 0.75, "isotope": "2H", "quadrupole_coupling_size_MHz": 0.0036, "highest_NQR_line_MHz": 0.0033}, "H4": {"Vzz_1e21_V_per_m2": 0.022, "asymmetry": 0.74, "isotope": "2H", "quadrupole_coupling_size_MHz": 0.0015, "highest_NQR_line_MHz": 0.0014}, "Br1": {"Vzz_1e21_V_per_m2": 0.99, "asymmetry": 0.0, "Vzz_axis": "along c", "isotope": "79Br", "quadrupole_coupling_size_MHz": 7.37, "highest_NQR_line_MHz": 3.69}, "Br2": {"Vzz_1e21_V_per_m2": 0.93, "asymmetry": 0.0, "Vzz_axis": "along c", "isotope": "79Br", "quadrupole_coupling_size_MHz": 6.97, "highest_NQR_line_MHz": 3.48}}}, "structure": {"cell": {"a": 9.763, "c": 3.895}, "sites": [["Eu", "1a", 0, 0, 0], ["Eu", "3j", 0.4045, 0.1011, 0], ["Eu", "3k", 0.108, 0.7153, 0.5], ["H", "3j", 0.1234, 0.2749, 0], ["H", "3j", 0.4261, 0.3661, 0], ["H", "3k", 0.0511, 0.4377, 0.5], ["H", "3k", 0.2134, 0.1078, 0.5], ["Br", "1c", "1/3", "2/3", 0], ["Br", "1f", "2/3", "1/3", 0.5]], "relaxed_in": "r²SCAN", "starting_structure": "a guess, made by putting other elements into another crystal's structure, and relaxing or resizing it with learned potentials"}, "ground_state": {"method": "r²SCAN", "program": "dft", "energy_above_hull_meV_per_atom": 1, "magnetic_order": "ferromagnetic"}, "notes_on_the_results": {"notes": ["By Löwdin's projections, Br1's p orbital along the axis of Vzz holds 1.74 electrons, and the two across it 1.74 each on average; Br2's p orbital along the axis of Vzz holds 1.73 electrons, and the two across it 1.74 each on average. These counts move charge from anions to cations, so they compare only between sites with like neighbours, and to about 0.03 electron. In our tests an imbalance of under 0.2 electron followed the gradient poorly."]}, "run_times": {"this_property": ["r²SCAN single point with electric field gradients (21 atoms, 160 k-points, spin-polarised): 62 s on 16 vCPUs (Intel Xeon).", "r²SCAN single point (21 atoms, 160 k-points, spin-polarised): 66 s on 16 vCPUs (Intel Xeon).", "Together these used 34 vCPU-minutes."]}}